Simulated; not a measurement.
{"formula": "EuB5O7F3", "space_group": "Cmc2_1", "property": "band gap", "method": {"name": "HSE06, without phonons or spin–orbit coupling", "program": "our DFT code", "known_error": "In our tests on three rock-salt chalcogenides of divalent europium, HSE06's gap was 1 to 1.5 eV narrower than the measured one, and we have no test on its other compounds."}, "notes": ["With divalent europium this gap depends on the code: VASP's is usually about 0.3 eV narrower than our DFT code's.", "HSE06 with spin–orbit coupling isn't set up here for magnets.", "Coordinates of k are in the reciprocal axes of the conventional cell.", "The remaining notes are on the crystal's structure and ground state.", "r²SCAN can make the volume of a compound of divalent Eu 5% too small.", "r²SCAN puts europium's filled 4f states too high, so the real gap may be much wider than r²SCAN's.", "r²SCAN can choose the wrong magnetic order, or give one to a crystal that really has none."], "caution": "The crystal's structure or ground state is in some doubt; see the notes after the results.", "values": {"band_gap_eV": 4.0, "gap_type": "direct", "valence_top_at": "Γ", "conduction_bottom_at": "Γ", "least_direct_gap_eV": 4.0, "band_gap_with_spin_orbit_eV": null}, "structure": {"cell": {"a": 10.015, "b": 8.674, "c": 8.081}, "sites": [["Eu", "4a", 0, 0.2409, 0], ["B", "4a", 0, 0.1748, 0.3857], ["B", "8b", 0.135, 0.3573, 0.58], ["B", "8b", 0.2337, 0.2345, 0.3269], ["O", "4a", 0, 0.3104, 0.5041], ["O", "8b", 0.1146, 0.1753, 0.2783], ["O", "8b", 0.1497, 0.2875, 0.7417], ["O", "8b", 0.2429, 0.3163, 0.4706], ["F", "4a", 0, 0.0407, 0.4865], ["F", "8b", 0.132, 0.4796, 0.0959]], "relaxed_in": "r²SCAN", "starting_structure": "a guess, made by putting other elements into another crystal's structure, and relaxing or resizing it with learned potentials"}, "ground_state": {"method": "r²SCAN", "program": "our DFT code", "energy_above_hull_meV_per_atom": 0, "band_gap_eV": 1.65, "magnetic_order": "ferromagnetic", "kind_of_order_is_decided_in_this_method": false}, "notes_on_the_results": {"notes": ["Both edges belong to the majority spin.", "The valence bands are as high at the zone-boundary point k = (1, 0, 0), to within 0.01 eV.", "The remaining notes are on the crystal's structure and ground state.", "The magnetic order is undecided, since the lowest states are too close to rank with confidence.", "The gap depends on the order: in r²SCAN and on the same k-points, another state, with opposed spins and no net moment, has a gap that is 0.06 eV wider."]}, "run_times": {"this_property": ["Our DFT code, HSE06 single point with band energies (32 atoms, 36 k-points, bands at 4 k-points, spin-polarised): 85 s on 16 vCPUs (Intel Xeon)."]}}